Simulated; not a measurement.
{"formula": "CuC3NH4I", "space_group": "P-1", "property": "point defect", "of": {"defect": "S on N's site"}, "method": {"name": "HSE06 supercell at one k-point, with the atoms held where r²SCAN+rVV10 left them after a search in PBEsol, and corrected for its size", "program": "VASP 6.6.1, with our DFT code for the band gap and the permittivities, and pydefect 0.10.1 for the correction"}, "notes": ["Charges from +1 to −1 were calculated, in a supercell of 100 atoms whose images lie 10.3 Å apart. There, at one mean-value k-point, away from Γ, VASP relaxed nine defect structures with PBEsol, and then, with r²SCAN+rVV10, the best at each charge that the defect held. A relaxation stops, often at its first step in the second functional, once it is predicted to gain under 4 meV more in the first or 8 meV in the second, and that gain is counted. One that runs out of steps may have up to 50 meV left. The size correction (after Kumagai and Oba) uses a static permittivity of 4.2 to 5.9 by axis.", "Only the nearest neighbours are listed, so longer bonds may be left out.", "The remaining notes are on the crystal's structure and ground state.", "Another structure of this formula may hold other molecules, as an isomer does, and then isn't a form of the same compound.", "r²SCAN binds monovalent Cu in halides too weakly against divalent Cu and the metal, by 0.3 to 0.5 eV for each Cu atom in our tests against measurement. So it makes the real CuCl, CuBr and CuI unstable, and halides with less Cu too stable.", "r²SCAN+rVV10 puts Cu's and Ag's filled d levels too high, so such a compound's gap is typically 0.6 to 1.1 eV too narrow, and can close."], "caution": "Some of these results are doubtful; see the notes after them.", "structure": {"cell": {"a": 4.204, "b": 7.983, "c": 8.173, "alpha": 111.43, "beta": 102.87, "gamma": 93.07}, "sites": [["N", "2i", 0.1155, 0.1502, 0.1651], ["H", "2i", 0.1502, -0.0078, 0.7299], ["H", "2i", 0.2705, 0.4176, 0.032], ["H", "2i", 0.3819, 0.6455, 0.8532], ["H", "2i", 0.5077, 0.2731, 0.9037], ["Cu", "2i", 0.2769, 0.3587, 0.404], ["C", "2i", 0.0817, 0.9958, 0.8513], ["C", "2i", 0.1998, 0.1461, 0.0137], ["C", "2i", 0.4131, 0.3055, 0.0239], ["I", "2i", 0.1716, 0.6832, 0.407]], "relaxed_in": "r²SCAN+rVV10", "starting_structure": "a measured one from the Crystallography Open Database"}, "values": {"host_band_gap_eV": 2.03, "stable_charges": [1, 0, -1], "transition_levels": [{"charges": "+1/0", "above_valence_band_eV": 0.09, "below_conduction_band_eV": 1.94}, {"charges": "0/-1", "above_valence_band_eV": 1.93, "below_conduction_band_eV": 0.1}]}, "ground_state": {"method": "r²SCAN+rVV10", "program": "our DFT code", "energy_above_hull_meV_per_atom": 189, "magnetic_order": "none"}, "notes_on_the_results": {"notes": ["VASP then ran HSE06 on three of the defect's structures and on the perfect cell, with the atoms held. Those are the states that were stable in r²SCAN or might become so, and the hybrid hasn't tested any other charge. The valence-band top is the perfect cell's highest level, moved by r²SCAN's step from its k-point to the true top, and the gap of 2.0 eV is HSE06's by our DFT code. These values leave out spin–orbit coupling, which narrows the ground state's gap by 0.06 eV.", "As the Fermi level rises through the gap, the defect's charge goes from +1 to 0, then −1. (+1/0) lies 0.09 eV above the valence-band top and 1.94 eV below the conduction-band bottom. (0/−1) lies 1.93 eV above the valence-band top and 0.10 eV below the conduction-band bottom.", "Counting from the valence-band top, the study from r²SCAN+rVV10's energies, in the same gap, has (+1/0) at 0.35 eV; (0/−1) at 1.94 eV.", "At a charge of +1, it has 2 C at 1.69 Å, where N had 2 C at 1.35 Å, and lies 0.3 Å off the site. At a charge of 0, with one unpaired electron and 74% of the atoms' spin on one N, two C and one S, it has 2 C at 1.73 Å, where N had 2 C at 1.35 Å, and lies 0.5 Å off the site. At a charge of −1, it has 2 C at 1.75 Å, where N had 2 C at 1.35 Å, and lies 0.7 Å off the site.", "At a charge of +1, HSE06 leaves a force of 1.3 eV/Å, net of any in the perfect cell, on an atom, so that state might gain up to some tenths of an eV by relaxing.", "The level (+1/0) lies so near the valence-band top that the charge +1 may not be stable. The level (0/−1) lies so near the conduction-band bottom that the charge −1 may not be stable.", "The remaining notes are on the crystal's structure and ground state.", "Its volume ends 6% smaller than in the measured structure from which it began. The calculation leaves out thermal and zero-point expansion.", "Another structure of this formula, a measured one (COD 7217320) in space group Pcca, lies 5 meV per atom below the crystal."], "on_the_method": {"known_error": "Twenty donors' levels were 0.13 eV from measured ones on average, but the eight deeper than 0.1 eV were 0.3 off and the worst 1.2."}}, "run_times": {"this_property": ["Our DFT code, r²SCAN single point (20 atoms, 48 k-points): 27 s on 4 vCPUs (Intel Xeon).", "Our DFT code, r²SCAN single point (20 atoms, 168 k-points): 22 s on 16 vCPUs (Intel Xeon).", "Our DFT code, r²SCAN single point with band energies, 4 runs (20 atoms): from 8 s (48 k-points, bands at 30 k-points) to 12 s (48 k-points, bands at 170 k-points) on 16 vCPUs (Intel Xeon), summing to 41 s.", "Our DFT code, HSE06 single point with band energies (20 atoms, 72 k-points, bands at 6 k-points): 5.3 min on 16 vCPUs (Intel Xeon).", "Our DFT code, r²SCAN DFPT Γ-point phonons, permittivity and Born charges with their ground state (20 atoms, 112 k-points, further k-points of its own for the field's response): 2.0 min on 16 vCPUs (Intel Xeon).", "pydefect, finite-size charge corrections, 10 runs: 2 to 4 s each on 4 vCPUs (AMD EPYC), summing to 25 s.", "Its runs, timed or not, include those on the perfect crystal, and the semilocal search for the defect's structures."]}}